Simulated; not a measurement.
{"formula": "C2H7MnO8P", "space_group": "P2_1/c", "property": "altermagnetism and spin splitting", "method": {"name": "r²SCAN+U+rVV10 (U = 1.7 eV on Mn)", "program": "dft", "known_error": "Its classing of a given order agreed with a second analysis for all 137 antiferromagnets in our tests, and r²SCAN overstated the largest splitting by 40% in the one metal that we set against photoemission (Yang et al., arXiv:2405.12575)."}, "notes": ["These values belong to the calculated collinear order, which may well not be the real one, and another order would have others.", "The splittings leave out spin–orbit coupling, and are between each band and the same band of the other spin at its k-point. A mean splitting is over a mesh of 251 k-points that is skewed to keep off the planes where symmetry allows no splitting. Bands are paired in order of energy, which understates a splitting where they cross.", "The remaining notes are on the crystal's structure and ground state.", "In our tests on oxides, the gap in r²SCAN with a U missed measured ones by 0.5 eV on average, and was about as often too wide as too narrow.", "r²SCAN+U+rVV10 can choose the wrong magnetic order, or give one to a crystal that really has none."], "caution": "Some of these results are doubtful; see the notes after them.", "values": {"is_altermagnet": true, "largest_spin_moment_within_a_sphere_μB": 4.18, "wave_type": "d", "mean_splitting_in_the_top_1_eV_of_filled_states_eV": 0.001, "mean_splitting_in_the_bottom_1_eV_of_empty_states_eV": 0.011, "largest_splitting_in_those_filled_states_eV": 0.003, "is_clearly_below_other_sorts_of_order": false, "best_other_order_less_best_altermagnet_meV_per_magnetic_atom": 0.0}, "structure": {"cell": {"a": 5.742, "b": 15.526, "c": 7.801, "beta": 108.91}, "sites": [["Mn", "4e", 0.237, 0.1347, 0.4855], ["H", "4e", 0.0256, 0.7256, 0.7605], ["H", "4e", 0.0472, 0.5714, 0.8225], ["H", "4e", 0.2199, 0.6301, 0.9748], ["H", "4e", 0.2195, 0.6936, 0.5007], ["H", "4e", 0.2742, 0.0708, 0.9955], ["H", "4e", 0.4596, 0.5213, 0.1512], ["H", "4e", 0.445, 0.5531, 0.7108], ["C", "4e", 0.1394, 0.5731, 0.3596], ["C", "4e", 0.2086, 0.6677, 0.3677], ["P", "4e", 0.4876, 0.1792, 0.1641], ["O", "4e", 0.0201, 0.0446, 0.2811], ["O", "4e", 0.0342, 0.7138, 0.2242], ["O", "4e", 0.0567, 0.6282, 0.8808], ["O", "4e", 0.258, 0.5284, 0.4933], ["O", "4e", 0.2869, 0.1363, 0.0005], ["O", "4e", 0.4351, 0.2264, 0.666], ["O", "4e", 0.4576, 0.0415, 0.6626], ["O", "4e", 0.4889, 0.6327, 0.1585]], "relaxed_in": "r²SCAN+U+rVV10 (U = 1.7 eV on Mn)", "starting_structure": "a measured one from the Crystallography Open Database"}, "ground_state": {"method": "r²SCAN+U+rVV10", "program": "dft", "energy_above_hull_meV_per_atom": 94, "magnetic_order": "antiferromagnetic", "kind_of_order_is_decided_in_this_method": false}, "notes_on_the_results": {"notes": ["In the calculated order, spins are parallel out to 5.12 Å, and opposed in all of the Mn–Mn pairs at 5.29 Å and in none at 5.74 Å. The real crystal's pattern can be another.", "It is an altermagnet, of d-wave type. No translation or inversion takes one spin's atoms to the other's, but a twofold screw rotation does. So the two spins' bands are split, with a sign that changes across two surfaces through Γ. Of the orders that were searched, the best that isn't an altermagnet lies within 0.5 meV per Mn of it, which is too close to rank. That compares the best order of each sort on the structure and k-points of the search's rougher runs, and so leaves out what each gains by relaxing. An order that alternates from cell to cell is no altermagnet. For each of the 7 distinct ways to double the cell, the one that is most like this order was also run, with no atom moved from this order's own relaxed structure. The lowest of those, which alternates across the (001) planes, lies within 0.5 meV per Mn of it, which is too close to rank. The energy that is given for the best other order counts the lowest of the doubled cells too.", "The remaining notes are on the crystal's structure and ground state.", "The magnetic order is undecided, since the lowest states are too close to rank with confidence."]}, "run_times": {"this_property": ["r²SCAN+U+rVV10 single point with band energies (76 atoms, 60 k-points, bands at 125 k-points, spin-polarised): 2.7 min on 16 vCPUs (AMD EPYC).", "r²SCAN+U+rVV10 single point, 8 runs (spin-polarised): from 38 s (76 atoms, 48 k-points) to 1.9 min (152 atoms, 24 k-points) on 16 vCPUs (AMD EPYC), summing to 9.6 min.", "Together these used 3.3 vCPU-hours."]}}